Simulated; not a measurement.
{"formula": "ScRhIrGa", "space_group": "Pmmm", "property": "relaxed structure and formation energy", "method": {"name": "r²SCAN", "program": "our DFT code", "known_error": "On alloys and other crystals with few anions or none in our tests, it missed measured formation enthalpies by 0.05 eV per atom and volumes by 1.5% on average. Its competing phases and elements may have used any of our builds. Put on one zero, their energies agreed within 0.13 meV per atom in nine of ten, but about one magnetic run in fifty ended in another state."}, "notes": ["A learned potential took the relaxation's first steps, and DFT finished it. No distortion of lower symmetry was looked for, except any that an order of spins or orbitals brings, so the crystal may be unstable against one.", "The values with spin–orbit coupling rest on a further run, with no atom moved. All the others leave it out. In our tests on six compounds, our DFT code and VASP differed by 0.01 eV per atom on average in the coupling's effect on the formation energy.", "The hull is built from a list of measured and predicted phases of these elements, in the same method. Most of those were relaxed by a learned potential and then loosely by DFT, which in a few left the potential's cell as it was.", "In our tests the cohesive energies of 22 transition metals missed by 0.4 eV per atom on average, and a compound carries its elements' errors in proportion.", "The states at the Fermi level are averaged over about 0.1 eV.", "The formation energy is relative to hcp Sc (ferromagnetic in r²SCAN, unlike the real metal; the moments lower that metal by about 40 meV per Sc atom), fcc Rh, fcc Ir and α-Ga."], "structure": {"cell": {"a": 3.323, "b": 4.203, "c": 4.268}, "sites": [["Sc", "1a", 0, 0, 0], ["Rh", "1f", 0.5, 0.5, 0], ["Ir", "1d", 0.5, 0, 0.5], ["Ga", "1g", 0, 0.5, 0.5]], "relaxed_in": "r²SCAN", "before_relaxation": {"source": "a calculated one from the Alexandria database", "space_group": "Pmmm", "cell": {"a": 3.364, "b": 4.25, "c": 4.277}, "sites": [["Sc", "1a", 0, 0, 0], ["Rh", "1f", 0.5, 0.5, 0], ["Ir", "1d", 0.5, 0, 0.5], ["Ga", "1g", 0, 0.5, 0.5]]}}, "values": {"formation_energy_eV_per_atom": -0.94, "energy_above_hull_meV_per_atom": 19, "cohesive_energy_eV_per_atom": 5.8, "band_gap_eV": 0.0, "states_at_fermi_level_per_eV_per_atom": 0.13, "unenhanced_sommerfeld_coefficient_mJ_per_K2_per_mol_of_atoms": 0.3, "density_g_per_cm3": 11.41, "volume_Å3_per_atom": 14.9, "magnetic_order": "none", "formation_energy_with_spin_orbit_eV_per_atom": -0.926, "band_gap_with_spin_orbit_eV": 0.0, "states_at_fermi_level_with_spin_orbit_per_eV_per_atom": 0.13, "dimensions_of_bonding": 3, "is_polar": false, "nearest_neighbours_Å": {"Ir–Ga": 2.68, "Sc–Rh": 2.68}, "neighbours": {"Sc": "4 Rh at 2.68 Å, 4 Ir at 2.70 Å, 4 Ga at 3.00 Å and 2 Sc at 3.32 Å", "Rh": "4 Sc at 2.68 Å, 4 Ga at 2.70 Å and 4 Ir at 3.00 Å", "Ir": "4 Ga at 2.68 Å, 4 Sc at 2.70 Å and 4 Rh at 3.00 Å", "Ga": "4 Ir at 2.68 Å, 4 Rh at 2.70 Å and 4 Sc at 3.00 Å"}, "shortest_distances_of_other_pairs_Å": {"Rh–Rh": 3.32, "Ir–Ir": 3.32, "Ga–Ga": 3.32}, "lowest_mixture_of_other_formulas": [{"formula": "ScIr2Ga", "space_group": "Fm-3m", "share_of_atoms": 0.5, "formation_energy_eV_per_atom": -0.872, "structure_is_from": "the Materials Project"}, {"formula": "ScRh2Ga", "space_group": "Fm-3m", "share_of_atoms": 0.5, "formation_energy_eV_per_atom": -1.038, "structure_is_from": "the Materials Project"}], "energy_above_that_mixture_meV_per_atom": 15}, "notes_on_the_results": {"notes": ["The crystal lies 19 meV per atom above another structure of this formula, one from Alexandria in space group F-43m. That structure has a formation energy of −0.959 eV per atom and 14.9 Å³ per atom, and is listed with 4 atoms in its primitive cell. On its own mesh of k-points, that structure's gap is zero in r²SCAN.", "No lower state came from starting with parallel spins.", "Its electrons could fill whole bands, but these overlap the next by at least 0.93 eV."]}, "run_times": {"relaxation_and_ground_state": ["The learned potential PET-MAD, first guess at the structure, which DFT may not use (4 atoms): 10 s on 4 vCPUs (Intel Xeon).", "Our DFT code, r²SCAN single point, 4 runs (4 atoms): from 5 s (504 k-points, light settings) to 8 s (160 k-points, spin-polarised) on 4 vCPUs (AMD EPYC), summing to 27 s.", "Our DFT code, r²SCAN relaxation (4 atoms, 576 k-points, 6 steps): 10 s on 4 vCPUs (AMD EPYC).", "Our DFT code, r²SCAN relaxation (4 atoms, 3,388 k-points, 5 steps): 16 s on 16 vCPUs (AMD EPYC).", "Our DFT code, r²SCAN single point with band energies (4 atoms, 756 k-points, bands at 570 k-points): 14 s on 4 vCPUs (AMD EPYC).", "Our DFT code, r²SCAN single point with density of states (4 atoms, 2,662 k-points): 31 s on 4 vCPUs (AMD EPYC).", "Our DFT code, r²SCAN+SOC single point with density of states (4 atoms, 2,662 k-points): 20 s on 16 vCPUs (AMD EPYC).", "Together these used 16 vCPU-minutes."]}}